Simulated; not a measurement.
{"formula": "C4H6O2N2", "space_group": "Pc", "property": "orbital make-up of the electronic states", "method": {"name": "r²SCAN+rVV10, with Löwdin's projections of the states", "program": "our DFT code", "known_error": "In our tests on 61 crystals, our DFT code and VASP agreed within 0.05 eV on a centre and 1 point on a share nine times in ten, but another choice of orbitals often changes a share by 10 to 60% of itself, and typically moves a centre by 0.1 eV, or by 0.3 for an early metal's d and 0.7 for a metal's p."}, "notes": ["Our DFT code projects the states on free atoms' orbitals, made orthogonal by Löwdin's method, and our own script averages over energy, so counts and shares are approximate.", "A shell's centre is the mean energy of the middle 80% of its filled states, over all its element's atoms, and its marks are the means around their 10% and 90% points. Its count includes its share of the bonds, so a formally empty shell has one too.", "Energies are from the valence-band top, and states are counted down to −12 eV. A shell may have gaps between its marks, so its centre is a mean and needn't be a level. Weight in a distant band can pull a mark far out, and the centre too.", "The shares of the highest filled and the lowest empty state are means over any states that are degenerate with them. Those within 0.3 eV can differ, since a flatter band nearby can outweigh that state.", "The rest of the states lies in shells that aren't named, such as most elements' outer s, or in no orbital, as between the atoms.", "The remaining notes are on the crystal's structure and ground state.", "In a crystal of molecules, the gap in r²SCAN+rVV10 was typically 35 to 45% narrower than by G₀W₀ in our tests."], "caution": "Some of these results are doubtful; see the notes after them.", "structure": {"cell": {"a": 7.848, "b": 3.842, "c": 10.323, "beta": 125.36}, "sites": [["C", "2a", 0, 0.0243, 0], ["C", "2a", 0.334, 0.0505, 0.0363], ["C", "2a", 0.4507, 0.1719, 0.9662], ["C", "2a", 0.6535, 0.3244, 0.0909], ["H", "2a", 0.0522, 0.1373, 0.1144], ["H", "2a", 0.0714, 0.2791, 0.8533], ["H", "2a", 0.3493, 0.3202, 0.7555], ["H", "2a", 0.4835, 0.0686, 0.4266], ["H", "2a", 0.8421, 0.1122, 0.909], ["H", "2a", 0.9992, 0.2583, 0.509], ["O", "2a", 0.334, 0.404, 0.8395], ["O", "2a", 0.4299, 0.1251, 0.6601], ["N", "2a", 0.1343, 0.1326, 0.9532], ["N", "2a", 0.8123, 0.4567, 0.1793]], "relaxed_in": "r²SCAN+rVV10", "starting_structure": "a measured one from the Crystallography Open Database"}, "values": {"filled_shells": {"C 2p": {"electrons_per_atom": 2.5, "centre_eV": -4.87, "lower_mark_eV": -8.3, "upper_mark_eV": -2.0}, "H 1s": {"electrons_per_atom": 0.6, "centre_eV": -5.48, "lower_mark_eV": -10.4, "upper_mark_eV": -1.9}, "O 2p": {"electrons_per_atom": 4.7, "centre_eV": -2.99, "lower_mark_eV": -7.5, "upper_mark_eV": -0.3}, "N 2p": {"electrons_per_atom": 3.7, "centre_eV": -3.73, "lower_mark_eV": -9.1, "upper_mark_eV": -0.4}}, "shares_within_0.3_eV_of_the_valence_band_top_percent": {"O 2p": 55, "N 2p": 28, "C 2p": 8, "H 1s": 5, "the rest": 3}, "shares_within_0.3_eV_of_the_conduction_band_bottom_percent": {"C 2p": 45, "N 2p": 26, "O 2p": 10, "H 1s": 10, "the rest": 9}, "shares_of_the_highest_filled_state_percent": {"O 2p": 63, "N 2p": 20, "C 2p": 11, "H 1s": 3, "the rest": 3}, "shares_of_the_lowest_empty_state_percent": {"C 2p": 44, "N 2p": 25, "H 1s": 12, "O 2p": 9, "the rest": 10}}, "ground_state": {"method": "r²SCAN+rVV10", "program": "our DFT code", "energy_above_hull_meV_per_atom": 248, "magnetic_order": "none"}, "notes_on_the_results": {"notes": ["What a shell has below the lowest energy that is counted, as in the 2s bands of N, O and F, is left out, so its count can be short. That limit may run through a band here, so the marks and centres of H 1s may depend on it.", "The remaining notes are on the crystal's structure and ground state.", "Its volume ends 6% smaller than in the measured structure from which it began. The calculation leaves out thermal and zero-point expansion.", "Another structure of this formula, a measured one (COD 2014742) in space group P2_1/c, made of separate C₄H₆O₂N₂ molecules whose atoms are bonded differently, lies 103 meV per atom below the crystal."]}, "run_times": {"this_property": ["Our DFT code, r²SCAN+rVV10 single point with density of states (28 atoms, 84 k-points, 840-point k-mesh for the density of states): 47 s on 16 vCPUs (AMD EPYC)."]}}